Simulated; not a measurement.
{"fragment": "CH2CCHC", "formula": "C4H3", "face": "CoSi(100)", "about": "Part of a network of reactions for the thermal atomic layer deposition of CoSi on itself. The slab was cut from the crystal at rev-vdW-DF2's lattice (a = 4.419 Å), and is 7.5 Å thick, with its lowest 50% of atoms held and Co and Si outermost. In rev-vdW-DF2 it had the lowest surface energy, by only 1 to 3%, of 29 endings of 6 low-index faces that aren't polar, each in its smallest cell, at chemical potentials midway between those of the film's equilibria with its two neighbouring solids. In rev-vdW-DF2's tests of this slab with Cl, CO and an adatom, a finer k-mesh than the energies' moved an energy of adsorption by up to 0.008 eV (0.5%), a wider cell (where the site was the same) by 0.005 eV (0.3%), and more held layers by 0.01 eV (0.7%), where the percentages are of those energies' mean size. The clean slab has no moment in rev-vdW-DF2, but r²SCAN+rVV10 has a magnetic state that is 20 meV an atom lower, which isn't used.", "method": "Plane-wave PAW DFT. rev-vdW-DF2 made the structures and vibrations, from starts that learned potentials proposed, and r²SCAN+rVV10, optB88-vdW and RPBE are single points on those structures. optB88-vdW is close kin to rev-vdW-DF2, so their agreement shows little, and RPBE has no dispersion, so it binds large fragments too weakly. A star marks what is adsorbed. Each fragment is alone in its cell on a clean face, where a film that grows is crowded and rough. Energies are electronic, with no zero-point energy unless they say so. The slab is Co48Si48, with its lowest 48 atoms held, in a cell of 1.17 nm² by 22.5 Å, with a dipole correction. Its k-mesh is 2×2 shifted for structures and 3×3 for energies, which are extrapolated from a Gaussian smearing of 0.2 eV. Each energy had a search for lower electronic states. rev-vdW-DF2's also tested for a magnet, and the other methods have spin only where it found one. Free molecules and solids were relaxed in rev-vdW-DF2 too, in cells and meshes of their own, and each method has one cutoff for them and the slab. Atoms count as bonded within 1.22 times the sum of their covalent radii plus 0.1 Å, and hollows of different stacking aren't told apart. Wavenumbers are with the slab held still, so by the reduced mass the stretch of a bond to one of its atoms is too low, by up to about half where that atom is much the lighter.", "search": "The learned potential PET-MAD relaxed 112 starts, which were made by docking it at random sites. It then tried 64 changes to the lowest. Another learned potential relaxed 144 more starts. DFT relaxed 5 of the proposed structures.", "known_errors": ["Against 9 binding energies of H, O and small molecules on Ru, Rh and Ir, derived from measurements, the mean absolute error was 0.33 eV (29% of the mean size) in rev-vdW-DF2, 0.49 (43%) in r²SCAN+rVV10, 0.33 (29%) in optB88-vdW and 0.29 (25%) in RPBE. In rev-vdW-DF2, all of them were too strong. RPBE's error is mostly that of NH₃ and two alkanes, which it binds too weakly or not at all. In rev-vdW-DF2, 7 differences between them of over 0.2 eV (0.61 on average) were 25% off, and 100% had the right sign. So rev-vdW-DF2 missed our pass mark (0.2 eV and 25%, with differences under 50% off and 85% right in sign). Trends between faces are barely tested. No measured case had a halogen, a precursor or a large ligand, or was on Mo or a compound.", "A random 75 early fragments were searched again, about three times as hard and from another seed. In rev-vdW-DF2 that found a state over 0.1 eV lower (3% of a mean formation energy) in 6 of them, by at most 0.8 eV. The larger ones among them had had about 50 to 65 starts on PET-MAD, where later ones have 112."], "first_starts_that_became_something_else_on_PET-MAD": {"cyclo[C(CH2)CCH]*": 2, "CH2CCCH*": 1}, "formation_energy_eV": {"reaction": "4 CH4(g) → CH2CCHC* + 6.5 H2(g)", "rev-vdW-DF2": 4.82, "r²SCAN+rVV10": 5.31, "optB88-vdW": 4.87, "RPBE": 6.14, "range": "1.32 eV, 25% of their mean size (0.49 eV without RPBE)", "signs": "agree"}, "in_rev-vdW-DF2": {"bonded": "C to 2 Co and 1 Si; C to 1 Co and 1 Si; C to 1 Co", "bonds_to_the_slab_Å": {"C1–Si(s)": [1.85], "C1–Co(s)": [1.96, 1.96], "C4–Si(s)": [1.91], "C4–Co(s)": [2.21], "C5–Co(s)": [2.11]}, "own_bonds_Å": {"C1–C2": 1.4, "C2–H3": 1.1, "C2–C4": 1.48, "C4–C5": 1.41, "C5–H6": 1.09, "C5–H7": 1.09}, "bader_charge_e": -1.81, "bader_charges_e": {"C1": -1.05, "C2": -0.04, "H3": 0.05, "C4": -0.71, "C5": -0.14, "H6": 0.03, "H7": 0.04}, "work_function_eV": {"clean": 4.79, "with_it": 4.58}, "d_band_centre_of_the_bonded_atoms_when_clean_eV": -1.15, "largest_move_of_a_slab_atom_Å": 0.24, "wavenumbers_cm-1": "163 209 242 357 376 443 457 479 629 659 742 868 890 1102 1183 1280 1356 1433 3002 3011 3081", "poses_and_their_eV_above_it_on_the_structures_mesh": [["C to 2 Co and 1 Si; C to 1 Co and 1 Si; C to 1 Co", 0.0], ["C to 2 Co and 2 Si; C to 1 Co (×2); C to 1 Co and 1 Si", 0.05], ["C to 2 Co and 2 Si; C to 1 Co; C to 1 Co and 1 Si; C to 1 Si", 0.16], ["C to 2 Co and 2 Si; C to 1 Co (×2)", 0.17], ["C to 1 Co and 1 Si (×2); C to 1 Co", 0.31]], "structure_Å": "C1 0.00 0.00 0.85; C2 0.21 1.07 1.72; H3 -0.30 1.12 2.69; C4 1.32 2.03 1.50; C5 1.44 3.28 2.14; H6 0.65 3.62 2.81; H7 2.43 3.70 2.34; Co(s) 0.90 0.02 -0.90; Si(s) -0.62 -1.56 0.07; Co(s) -1.56 0.80 -0.03; Si(s) 2.53 1.55 0.10; Co(s) 1.38 3.71 0.08"}, "run_times": ["a search for a fragment's poses with the learned potential PET-MAD (103 atoms): 789 s on 16 vCPUs (AMD EPYC).", "relaxations with a learned potential, and not DFT (103 atoms): 16 s on one shared H100.", "rev-vdW-DF2 relaxation of a slab, 6 runs (96 to 103 atoms): 26 to 160 s each on 16 vCPUs (AMD EPYC).", "rev-vdW-DF2 single point on a slab, with a search for lower electronic states, 4 runs (96 to 103 atoms): 20 to 622 s each on 16 vCPUs (AMD EPYC).", "r²SCAN+rVV10 single point on a slab, with a search for lower electronic states, 2 runs (96 to 103 atoms): 140 to 222 s each on 16 vCPUs (AMD EPYC).", "optB88-vdW single point on a slab, with a search for lower electronic states, 2 runs (96 to 103 atoms): 38 to 100 s each on 16 vCPUs (AMD EPYC).", "RPBE single point on a slab, with a search for lower electronic states, 2 runs (96 to 103 atoms): 33 to 66 s each on 16 vCPUs (AMD EPYC).", "rev-vdW-DF2 force constants of an adsorbate by finite differences in the DFT code, 2 runs (103 atoms): 359 to 408 s each on 16 vCPUs (AMD EPYC)."]}